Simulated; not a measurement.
{"formula": "Tl2Pb2USe6", "space_group": "C2/m", "property": "electric field gradients and quadrupole couplings", "method": {"name": "r²SCAN+rVV10", "program": "dft", "known_error": "In our tests on 74 crystals, 83 quadrupole couplings of various elements lay typically 10% from the measured ones, and within 25% four times in five, though small ones can be far off."}, "notes": ["The gradients are for atoms at rest. Vzz is the tensor's principal value of largest size. A site's number counts its element's sites in the structure's order. The gradients are calculated with harder PAW data than usual, which can change the gradients at elements other than U by about a tenth.", "Spin–orbit coupling is left out, which can move the gradients at and beside Tl, Pb and U. In our tests it moved some heavy elements' by next to nothing, and Bi's in Bi₂Se₃ by over half.", "The remaining notes are on the crystal's structure and ground state.", "Without spin–orbit coupling, the gap in r²SCAN+rVV10 of a compound of Pb, Bi or Po can be far wider than the real one, as it is in PbTe and Bi₂Te₃.", "With spin–orbit coupling a gap in r²SCAN+rVV10 is usually too narrow, so it needn't be nearer the real one than the gap without."], "values": {"sites": {"Tl": {"Vzz_1e21_V_per_m2": -4.18, "asymmetry": 0.4}, "Pb": {"Vzz_1e21_V_per_m2": -3.13, "asymmetry": 0.57}, "U": {"Vzz_1e21_V_per_m2": 3.99, "asymmetry": 0.14, "Vzz_axis": "at 45° to its shortest bond (to Se)"}, "Se1": {"Vzz_1e21_V_per_m2": -7.51, "asymmetry": 0.06}, "Se2": {"Vzz_1e21_V_per_m2": -6.38, "asymmetry": 0.33}}}, "structure": {"cell": {"a": 7.428, "b": 12.755, "c": 7.798, "beta": 109.62}, "sites": [["Tl", "4g", 0, 0.1735, 0], ["Pb", "4h", 0, 0.3299, 0.5], ["U", "2c", 0, 0, 0.5], ["Se", "4i", 0.2189, 0, 0.2845], ["Se", "8j", 0.2253, 0.1486, 0.7133]], "relaxed_in": "r²SCAN+rVV10", "starting_structure": "a calculated one from the Alexandria database"}, "ground_state": {"method": "r²SCAN+rVV10", "program": "dft", "energy_above_hull_meV_per_atom": 60, "magnetic_order": "none"}, "run_times": {"this_property": ["r²SCAN+rVV10 single point with electric field gradients (11 atoms, 5×5×5 k-mesh, 800 eV cutoff): 31 s on 16 vCPUs (AMD EPYC)."]}}